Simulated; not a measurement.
{"formula": "SrMg2N2", "space_group": "P-3m1", "property": "doping limits", "method": {"name": "r²SCAN supercells of the charged native defects, at one k-point, corrected for their size, and set against HSE06's band edges", "program": "VASP 6.6.1, with our DFT code for the band edges and the permittivity, and pydefect 0.10.1 for the correction", "known_error": "Where two crystals' limits differed by 0.75 eV or more, the one with the lower value had reached the higher measured carrier density in 26 of 26 p-type pairs, mostly against three oxides, and 36 of 47 n-type ones, and in wide gaps the limits can be too hopeful by 0.7 eV or more."}, "notes": ["The limits are from vacancies of Sr, Mg and N; interstitial Sr, Mg and N; the antisites N on Sr, N on Mg, Sr on N and Mg on N. Net charges are in brackets, with any spin. With its electrons paired, each is taken at its usual charges, or, if it has none, at growing charges of both signs, up to one that is too great for it, and beyond 4 only as far as its ions' full charges lead. Unpaired electrons are tried where one of those states has a level for them. A listed state needn't be the defect's stable one anywhere in the gap, and at a high charge may include carriers that the host traps beside it. The supercell has 60 atoms, and its images lie 9.6 Å apart. There, at one mean-value k-point, away from Γ, VASP relaxed 99 defect structures with PBEsol, and then, with r²SCAN, each defect's best at each charge that it held. A relaxation stops, often at its first step in the second functional, once it is predicted to gain under 4 meV more in the first or 8 meV in the second, and that gain is counted. One that runs out of steps may have up to 50 meV left. The size correction (after Kumagai and Oba) uses a static permittivity of 14.4 to 19.1 by axis.", "A limit is the Fermi level at which the first of these native defects costs nothing, and says nothing of whether a dopant dissolves or is shallow.", "The remaining notes are on the crystal's structure and ground state.", "The gap in r²SCAN is typically 20 to 30% too narrow, by our tests."], "values": {"host_band_gap_eV": 2.91, "p_type_limit_above_valence_band_eV": 0.4, "n_type_limit_below_conduction_band_eV": 0.23, "growth_for_these_limits": "the best for each doping"}, "structure": {"cell": {"a": 3.612, "c": 6.346}, "sites": [["Sr", "1a", 0, 0, 0], ["Mg", "2d", "1/3", "2/3", 0.3694], ["N", "2d", "1/3", "2/3", 0.7195]], "relaxed_in": "r²SCAN", "starting_structure": "a calculated one from the Materials Project"}, "ground_state": {"method": "r²SCAN", "program": "our DFT code", "energy_above_hull_meV_per_atom": 0, "magnetic_order": "none"}, "notes_on_the_results": {"notes": ["Aligned by the mean electrostatic potential, HSE06's valence-band top lies 0.55 eV below r²SCAN's, and its conduction-band bottom 0.06 eV below r²SCAN's, whose gap is 2.41 eV with the supercell's settings. The chemical potentials are bounded by the crystal's competing phases, calculated in our DFT code with r²SCAN at 0 K, and by N₂ at 1000 K and 1 bar, with free energies from CODATA and the NIST-JANAF tables. Any lower form of its own formula is ignored.", "p-type limit: 0.40 eV, counted from the valence-band top into the gap. With the Fermi level there, the N vacancy (2+, spin 1/2) costs nothing. This is in the growth that favours p-type doping most, with chemical potentials, counted from the elements at 0 K, of −0.60 eV for Sr, −0.85 eV for Mg and −1.03 eV for N, in equilibrium with N₂ gas at 1000 K and 1 bar and solid Mg₃N₂ from the Materials Project.", "In that growth, with the Fermi level at the valence-band top, the formation energies, in the order in which the donors would pin it, are −0.80 eV for the N vacancy (2+, spin 1/2), −1.06 eV for the N vacancy (3+), −0.39 eV for interstitial Mg (2+), −0.41 eV for Mg on N (4+, spin 1/2), −0.35 eV for Mg on N (5+), 0.31 eV for Mg on N (3+), 0.59 eV for Sr on N (5+), 0.68 eV for Sr on N (4+, spin 1/2), 0.32 eV for the N vacancy (+), 1.36 eV for interstitial N (3+), 1.74 eV for Sr on N (3+), 1.21 eV for interstitial N (2+, spin 1/2), 3.01 eV for N on Mg (3+), 2.45 eV for interstitial Sr (2+), 2.77 eV for Mg on N (2+, spin 1/2), 1.55 eV for interstitial N (+, spin 1), 4.04 eV for Sr on N (2+, spin 1/2), 4.22 eV for N on Mg (2+, spin 1/2), 3.70 eV for N on Mg (+), 4.94 eV for N on Sr (+), 6.31 eV for Mg on N (+, spin 1) and 6.90 eV for Sr on N (+). Where a defect costs more at a greater charge, by these energies it never takes that charge with the Fermi level in the gap. Around the N vacancy (2+, spin 1/2), its 4 nearest Mg (at first 2.16 to 2.22 Å away) move about 0.25 Å outwards.", "n-type limit: 0.23 eV, counted from the conduction-band bottom into the gap. With the Fermi level there, the Mg vacancy (2−) costs nothing. The mean of this limit and that from DD-RSH-CAM's edge is too near zero to tell whether n-type doping is hindered. This is in the growth that favours n-type doping most, with chemical potentials, counted from the elements at 0 K, of −0.24 eV for Sr, −0.49 eV for Mg and −1.58 eV for N, in equilibrium with solid Mg₃N₂ from the Materials Project and solid Sr₂N from the Materials Project.", "In that growth, with the Fermi level at the conduction-band bottom, the formation energies, in the order in which the acceptors would pin it, are −0.46 eV for the Mg vacancy (2−), 0.13 eV for the Sr vacancy (2−), 3.74 eV for N on Sr (5−), 2.34 eV for N on Sr (3−), 4.17 eV for N on Mg (5−), 3.35 eV for N on Sr (4−, spin 1/2), 2.54 eV for N on Mg (3−), 3.79 eV for N on Mg (4−, spin 1/2), 3.58 eV for interstitial N (3−), 2.98 eV for N on Mg (2−, spin 1/2), 3.10 eV for N on Sr (2−, spin 1/2), 3.48 eV for the N vacancy (2−, spin 1/2), 3.83 eV for interstitial N (2−, spin 1/2), 2.08 eV for the Mg vacancy (−, spin 1/2), 2.50 eV for interstitial N (−), 8.57 eV for Mg on N (3−), 3.57 eV for N on Mg (−, spin 1), 7.93 eV for Mg on N (2−, spin 1/2), 4.23 eV for N on Sr (−, spin 1), 12.81 eV for Sr on N (3−), 7.61 eV for Mg on N (−, spin 1) and 9.41 eV for Sr on N (−). Where a defect costs more at a greater charge, by these energies it never takes that charge with the Fermi level in the gap. Around the Mg vacancy (2−), its 4 nearest N (at first 2.16 to 2.22 Å away) move about 0.25 Å outwards.", "HSE06 often falls short in a gap this wide. DD-RSH-CAM, a hybrid whose exact exchange follows the crystal's screening in r²SCAN, puts the band edges 3.3 eV apart, by our DFT code and without spin–orbit coupling. With its edges in place of HSE06's, the same defects would give a p-type limit of 0.76 eV and an n-type limit of 0.29 eV. In our tests on four oxides and nitrides, published n-type limits lay within about 0.2 eV of DD-RSH-CAM's, and three p-type ones between the two hybrids'.", "N on Sr (3+) and N on Sr (2+) are left out, since each doesn't hold that charge here, and takes electrons from the valence band or from distant atoms. The N vacancy (3−), the N vacancy (−) and Sr on N (2−) are left out, since each doesn't hold that charge here, and gives electrons to the conduction band or to distant atoms. Whether a defect holds a charge was tested only in PBEsol or r²SCAN, so a state that is left out might be held with the Fermi level between r²SCAN's band edge and HSE06's. The p-type limit lies beyond r²SCAN's own band edge, so such a state could pin the Fermi level sooner. A hole or an electron in a wide orbital that is made of a band's own states is taken to move with that band's edge from r²SCAN to HSE06. The formation energies above include that change, which is −0.12 eV for Sr on N (+), −0.17 eV for the N vacancy (2−, spin 1/2), 0.55 eV for the Mg vacancy (−, spin 1/2) and −0.23 eV for Sr on N (−)."]}, "run_times": {"this_property": ["Our DFT code, r²SCAN single point (5 atoms, 196 k-points): 7 s on 4 vCPUs (Intel Xeon).", "Our DFT code, HSE06 single point with band energies (5 atoms, 196 k-points, bands at 3 k-points): 18 s on 16 vCPUs (AMD EPYC).", "Our DFT code, r²SCAN single point with band energies (5 atoms, 288 k-points, bands at 4 k-points): 7 s on 4 vCPUs (Intel Xeon).", "Our DFT code, r²SCAN DFPT Γ-point phonons, permittivity and Born charges with their ground state (5 atoms, 243 k-points, further k-points of its own for the field's response): 26 s on 4 vCPUs (AMD EPYC).", "pydefect, finite-size charge corrections, 148 runs: 2 to 4 s each on 4 vCPUs, summing to 6.5 min.", "Our DFT code, r²SCAN DFPT permittivity and Born charges with their ground state (5 atoms, 243 k-points, further k-points of its own for the field's response): 14 s on 4 vCPUs (AMD EPYC).", "Our DFT code, RPA@r²SCAN dielectric matrix at one q-point with its ground state (5 atoms, 9 k-points, 643 empty bands, 150 eV screening cutoff): 5 s on 4 vCPUs (AMD EPYC).", "Our DFT code, DD-RSH-CAM single point (5 atoms, 196 k-points): 11 s on 16 vCPUs (AMD EPYC).", "Our DFT code, DD-RSH-CAM's screened stand-in single point with band energies (5 atoms, 196 k-points, bands at 3 k-points): 21 s on 16 vCPUs (AMD EPYC).", "Its runs, timed or not, include those on the perfect crystal, and any on an element, but not those behind its hull of competing phases."]}}